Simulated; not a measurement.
{"formula": "MnSiO3", "space_group": "P-1", "property": "vacancy", "of": {"defect": "Si vacancy", "charge": 0}, "method": {"name": "r²SCAN+U (U = 1.7 eV on Mn) supercell, relaxed in a fixed cell", "program": "dft"}, "notes": ["Only the neutral defect was calculated, though in a crystal with a gap a charged one may cost less.", "An element's sites are numbered in the order in which the structure lists them.", "The remaining notes are on the crystal's structure and ground state.", "In our tests on oxides of divalent Mn or Ni, the gap in r²SCAN with a U was mostly too narrow, by up to 1.8 eV.", "r²SCAN+U can choose the wrong magnetic order, or give one to a crystal that really has none."], "caution": "The crystal's structure or ground state is in some doubt; see the notes after the results.", "structure": {"cell": {"a": 6.706, "b": 7.642, "c": 11.86, "alpha": 105.6, "beta": 92.3, "gamma": 94.4}, "sites": [["Mn", "2i", 0.0285, 0.1229, 0.1467], ["Mn", "2i", 0.1296, 0.316, 0.4455], ["Mn", "2i", 0.1851, 0.5089, 0.7292], ["Mn", "2i", 0.2004, 0.6986, 0.0278], ["Mn", "2i", 0.3464, 0.9657, 0.2925], ["Si", "2i", 0.1507, 0.076, 0.6538], ["Si", "2i", 0.2456, 0.2545, 0.9091], ["Si", "2i", 0.2989, 0.5486, 0.2662], ["Si", "2i", 0.3628, 0.7404, 0.5335], ["Si", "2i", 0.4967, 0.2237, 0.1226], ["O", "2i", 0.0426, 0.0441, 0.3187], ["O", "2i", 0.0587, 0.1544, 0.9587], ["O", "2i", 0.1063, 0.2515, 0.6107], ["O", "2i", 0.11, 0.4053, 0.2689], ["O", "2i", 0.1858, 0.4511, 0.9032], ["O", "2i", 0.1954, 0.5995, 0.5658], ["O", "2i", 0.2603, 0.6961, 0.1951], ["O", "2i", 0.2664, 0.7982, 0.8704], ["O", "2i", 0.2824, 0.9449, 0.5589], ["O", "2i", 0.2984, 0.1398, 0.7765], ["O", "2i", 0.339, 0.0696, 0.1435], ["O", "2i", 0.3897, 0.6762, 0.3932], ["O", "2i", 0.4196, 0.23, 0.3997], ["O", "2i", 0.4481, 0.2587, 0.9927], ["O", "2i", 0.484, 0.4265, 0.2161]], "relaxed_in": "r²SCAN+U (U = 1.7 eV on Mn)", "starting_structure": "a measured one from the Crystallography Open Database"}, "values": {"formation_energy_with_its_atom_put_in_its_element_eV": null, "element_as": null, "change_of_net_moment_muB": null}, "ground_state": {"method": "r²SCAN+U", "program": "dft", "energy_above_hull_meV_per_atom": 0, "magnetic_order": "ferrimagnetic", "kind_of_order_is_decided_in_this_method": false}, "notes_on_the_results": {"notes": ["Its energy isn't settled. Of the 52 atoms over 5.1 Å away, it moves 2 by more than the 0.5 Å that is allowed. The largest such move is O's 0.52 Å, so the supercell may be too small for it, or the crystal unstable. In a supercell of 100 atoms that repeats every 9.8 Å, the calculation gave 8.84 eV for the vacancy on Si5, against Si (space group Fd-3m). A lone vacancy's energy in this crystal may be very different, so nothing here counts as a value. A learned potential (PET-OMat) gave DFT its first guess. Three further starting structures for DFT, on one of the sites, had a new bond or two between the vacancy's anions. Those gave no clearly lower form.", "The remaining notes are on the crystal's structure and ground state.", "The magnetic order is undecided, since the lowest states are too close to rank with confidence.", "The gap depends on the order: in r²SCAN+U and on the same k-points, another state, with opposed spins and no net moment, has a gap that is 0.08 eV wider."]}, "run_times": {"this_property": ["The learned potential PET-OMat, relaxations of a supercell with a vacancy (99 atoms, 10 defect positions): 5.8 min on 16 vCPUs (Intel Xeon).", "r²SCAN+U relaxation in a fixed cell, 34 runs (8 k-points, spin-polarised): from 2.4 min (99 atoms, 9 steps) to 15 min (99 atoms, 29 steps) on 16 vCPUs, summing to 2.7 h.", "r²SCAN+U single point, 2 runs (50 atoms, spin-polarised): 62 s (16 k-points) and 2.6 min (36 k-points) on 4 vCPUs.", "r²SCAN+U single point (99 atoms, 18 k-points, spin-polarised): 2.2 min on 16 vCPUs (AMD EPYC).", "Together these used 46 vCPU-hours.", "Its runs, timed or not, include those on the perfect crystal, but not any shared ones behind its element's energy."]}}